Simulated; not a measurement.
{"formula": "Au5Ge2", "space_group": "C2/c", "property": "electric field gradients and quadrupole couplings", "method": {"name": "r²SCAN", "program": "dft", "known_error": "These runs use's own PAW data, which differ from the ground state's."}, "notes": ["The gradients are for atoms at rest. Vzz is the tensor's principal value of largest size. A coupling is the size of eQVzz/h, for the isotope's tabulated quadrupole moment Q (Stone, IAEA, INDC(NDS)-0833, 2021). A site's number counts its element's sites in the structure's order.", "Spin–orbit coupling is left out, which can move the gradients at and beside Au. In our tests it moved some heavy elements' by next to nothing, and Bi's in Bi₂Se₃ by over half."], "caution": "Some of these results are doubtful; see the notes after them.", "values": {"sites": {"Au1": {"Vzz_1e21_V_per_m2": -13.7, "asymmetry": 0.61, "Vzz_axis": "along b", "isotope": "197Au", "quadrupole_coupling_size_MHz": 182, "highest_NQR_line_MHz": 96.2}, "Au2": {"Vzz_1e21_V_per_m2": -13.1, "asymmetry": 0.33, "Vzz_axis": "along c (towards a neighbouring Au)", "isotope": "197Au", "quadrupole_coupling_size_MHz": 174, "highest_NQR_line_MHz": 88.3}, "Au3": {"Vzz_1e21_V_per_m2": 12.9, "asymmetry": 0.59, "Vzz_axis": "at 72° to its shortest bond (to Ge)", "isotope": "197Au", "quadrupole_coupling_size_MHz": 171, "highest_NQR_line_MHz": 90.5}, "Ge": {"Vzz_1e21_V_per_m2": 5.36, "asymmetry": 0.21, "isotope": "73Ge", "quadrupole_coupling_size_MHz": 25.4, "highest_NQR_line_MHz": 4.22}}}, "structure": {"cell": {"a": 15.905, "b": 5.94, "c": 5.724, "beta": 100.12}, "sites": [["Au", "4e", 0, 0.1659, 0.25], ["Au", "8f", 0.0964, 0.494, 0.5525], ["Au", "8f", 0.2437, 0.0407, 0.6274], ["Ge", "8f", 0.1159, 0.1286, 0.8339]], "relaxed_in": "r²SCAN", "starting_structure": "a calculated one from the Alexandria database"}, "ground_state": {"method": "r²SCAN", "program": "dft", "energy_above_hull_meV_per_atom": 82, "magnetic_order": "none"}, "notes_on_the_results": {"notes": ["By Löwdin's projections in the DFT code, Au1's d orbitals hold 9.64 electrons, and dxy + dx²−y² − (dxz + dyz)/2 − dz² is +0.05, with z along the axis of Vzz; Au2's d orbitals hold 9.68 electrons, and dxy + dx²−y² − (dxz + dyz)/2 − dz² is +0.01, with z along the axis of Vzz; Au3's d orbitals hold 9.69 electrons, and dxy + dx²−y² − (dxz + dyz)/2 − dz² is −0.07, with z along the axis of Vzz. These counts move charge from anions to cations, so they compare only between sites with like neighbours, and to about 0.03 electron. A positive imbalance makes Vzz more positive, but uneven p orbitals, which aren't counted, often outweigh it.", "The gradient at Au1, Au2 and Au3 is less sure than the known error says. Those of linear gold(I) were 11 to 38% too small, and those of square-planar gold(III) up to 1.9 mm/s off, most of all where the measured one is near zero.", "At Ge, a coarser mesh of k-points may change the gradient by up to a quarter, or by 0.04 × 10²¹ V/m² where it is small."]}, "run_times": {"this_property": ["r²SCAN single point with electric field gradients (14 atoms, 720 k-points): 69 s on 16 vCPUs (Intel Xeon).", "r²SCAN single point with electric field gradients on a coarser k-mesh as a check (14 atoms, 405 k-points): 2.4 min on 4 vCPUs (Intel Xeon).", "r²SCAN single point (14 atoms, 405 k-points): 46 s on 16 vCPUs (Intel Xeon).", "Together these used 40 vCPU-minutes."]}}